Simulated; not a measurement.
{"material": "In(101) on PbF₂(111) (fluorite structure)", "family": "metal films on oxides and halides", "design": {"metal": "In(101)", "substrate": "PbF2(111)"}, "interface": "In(101) on PbF₂(111) (fluorite structure)", "metal_structure": "body-centred tetragonal", "model": "A clean film on a clean face, at 0 K. It is strained to a common cell with at least six of its atoms to a layer, and never to a smaller one or a multiple of that, even where the two lattices match, so it usually meets the face at many different sites. The work of adhesion is the work to part them, or twice the metal's surface energy if that is less. The contact angle follows from it by the Young–Dupré equation.", "method": "r²SCAN+rVV10 with PAW at 450 eV, in the DFT code. The learned potential PET-MAD searched for the face's reconstruction and the film's placing, and DFT relaxed the lowest that it found, with the ceramic's lower half held and the film's outer layers rigid. There is no dipole correction. Each material's crystal and surface energy, and an insulator's band edges, were calculated once beforehand, and aren't among this design's timed runs.", "check_against_measurements": {"summary": "The work of adhesion was compared with published wetting, mostly read at second hand (Harding 1970, Ogino 1973, Li 1992, Gladkikh 2015, and others). Nearly all is of liquid drops, whose works were divided by 0.78, the median ratio of the liquids' measured tensions to the calculated surface energies. On 46 pairs, changes were 0.73 J/m² off, against 0.84 for predicting none, but changes of substrate alone were no better than predicting none, and Fe, Co and Ni on silica came out about 1 J/m² too low. So the least change is supported only for a change of metal. A single contact angle, fitted to all pairs, does better, at 0.60. Pairs that reacted in the laboratory were left out, though some are allowed here, such as Ti on MgO. The angle was not scored, and the height and the barrier are unchecked. Three pairs that were found later, on Y₂O₃ and BaTiO₃, were missed by 0.4 to 0.6 J/m², and leave those figures nearly as they are. Only 16 of the listed crystals were compared, so the rest are unchecked, as are films of Sb, Bi and compounds.", "properties": {"work of adhesion": {"bar": "missed, with an error in a change of 0.73 J/m² where at most 0.45 was allowed, and 73% of signs right where 80% were needed", "least_change_taken_as_resolved": "0.8 J/m²"}}, "failed": {"a work of adhesion's change between two substrates": "an error in a change of 0.68 J/m², against a bar of 0.45 and 0.60 for predicting no change"}}, "warnings": ["There is no spin–orbit coupling, which weakens the bonds of metallic bismuth, and lowers the conduction edge of a compound of lead or bismuth."], "work_of_adhesion_J_per_m2": 0.42, "work_to_part_J_per_m2": 0.42, "work_to_part_before_sides_relax_J_per_m2": 0.48, "work_to_part_by_PET_MAD_J_per_m2": 0.21, "given_back_as_sides_relax_J_per_m2": {"film": 0.02, "ceramic": 0.04}, "contact_angle_degrees": 100, "metal_surface_energy_J_per_m2": 0.52, "ceramic_surface_energy_mean_of_both_faces_J_per_m2": 0.38, "first_layer_above_highest_ceramic_atom_angstrom": 2.57, "first_layer_to_nearest_ceramic_atom": {"In–F": {"least_angstrom": 2.43, "mean_angstrom": 3.21, "film_atoms": 13, "film_atoms_near_the_least": 4, "near_means_within_angstrom": 0.35}, "In–Pb": {"least_angstrom": 3.58, "mean_angstrom": 3.79, "film_atoms": 13, "film_atoms_near_the_least": 10, "near_means_within_angstrom": 0.35}}, "in_the_top_angstrom_of_a_cell_of_the_bare_face": "1 F and 1 Pb", "area_angstrom2": 120.2, "film_principal_strains": [0.0182, -0.044], "angle_as_laid_between_film_shortest_in_plane_bond_and_face_shortest_repeat_degrees": 21.1, "k_mesh": [3, 2, 1], "electron_barrier_with_HSE06_edges_eV": 1.75, "ceramic_HSE06_gap_on_its_mesh_eV": 5.75, "barrier_range_over_the_middle_atoms_eV": 0.21, "barrier_definition": "The bulk's HSE06 conduction edge, lined up on the electrostatic potential at the slab's middle atoms, less the slab's r²SCAN+rVV10 Fermi level. The range is the span of those atoms' line-ups. That span is between single sites of a thin, relaxed slab, and isn't the mean's error. In 173 test designs the innermost atoms alone moved the mean by at most about 0.25 eV.", "bulk_HSE06_and_r2SCAN_edges_seconds_on_16_CPUs": 18, "crystals": ["PbF₂ is indexed in Fm-3m, with a = 5.891 Å, as DFT relaxed it. It started from the Crystallography Open Database's entry 9014557, which PET-MAD relaxed first."], "structure_relaxed_by_PET_MAD": {"cell_angstrom": [[-4.165, 7.215, 0.0], [-10.413, -10.822, 0.0], [0.0, 0.0, 30.337]], "elements": ["F", "F", "F", "F", "F", "F", "F", "F", "Pb", "Pb", "Pb", "Pb", "Pb", "Pb", "Pb", "Pb", "F", "F", "F", "F", "F", "F", "F", "F", "F", "F", "F", "F", "F", "F", "F", "F", "Pb", "Pb", "Pb", "Pb", "Pb", "Pb", "Pb", "Pb", "F", "F", "F", "F", "F", "F", "F", "F", "F", "F", "F", "F", "F", "F", "F", "F", "Pb", "Pb", "Pb", "Pb", "Pb", "Pb", "Pb", "Pb", "F", "F", "F", "F", "F", "F", "F", "F", "In", "In", "In", "In", "In", "In", "In", "In", "In", "In", "In", "In", "In", "In", "In", "In", "In", "In", "In", "In", "In", "In", "In", "In", "In", "In", "In", "In", "In", "In", "In", "In", "In", "In", "In", "In", "In", "In", "In", "In", "In", "In", "In", "In", "In", "In", "In", "In", "In", "In", "In", "In"], "positions_angstrom": [[-6.25, -1.204, 5.5], [-4.167, 2.404, 5.5], [-12.498, -4.811, 5.5], [-8.332, 2.404, 5.5], [-2.084, -1.204, 5.5], [-10.415, -8.418, 5.5], [-8.332, -4.811, 5.5], [-10.415, -1.204, 5.5], [-8.335, -2.408, 6.155], [-6.252, 1.2, 6.155], [-4.17, 4.807, 6.155], [-6.252, -6.015, 6.155], [-4.17, -2.408, 6.155], [-2.087, 1.2, 6.155], [-10.418, -6.015, 6.155], [-12.5, -2.408, 6.155], [-10.415, -3.608, 7.05], [-8.332, -0.001, 7.05], [-6.249, 3.606, 7.05], [-8.332, -7.216, 7.05], [-6.249, -3.608, 7.05], [-4.167, -0.001, 7.05], [-2.084, 3.606, 7.05], [-0.001, -0.001, 7.05], [-8.333, -2.406, 8.611], [-6.25, 1.201, 8.611], [-4.167, 4.808, 8.611], [-6.25, -6.014, 8.611], [-4.167, -2.406, 8.611], [-2.085, 1.201, 8.611], [-10.416, -6.014, 8.611], [-12.498, -2.406, 8.611], [-10.413, -3.607, 9.525], [-8.331, 0.0, 9.525], [-6.248, 3.607, 9.525], [-8.331, -7.215, 9.525], [-6.248, -3.607, 9.525], [-4.165, 0.0, 9.525], [-2.083, 3.607, 9.525], [0.0, 0.0, 9.525], [-6.262, -1.228, 10.462], [-4.15, 2.409, 10.429], [-12.499, -4.826, 10.479], [-8.329, 2.428, 10.472], [-2.074, -1.201, 10.459], [-10.427, -8.415, 10.485], [-8.355, -4.8, 10.44], [-10.381, -1.201, 10.447], [-10.516, -3.553, 12.114], [-8.332, 0.074, 12.125], [-6.268, 3.528, 12.117], [-8.304, -7.247, 12.081], [-6.194, -3.679, 12.114], [-4.193, 0.034, 12.07], [-2.104, 3.638, 12.128], [0.047, -0.002, 12.129], [-6.253, -1.23, 12.951], [-4.146, 2.384, 12.923], [-12.494, -4.827, 12.992], [-8.342, 2.468, 12.971], [-2.094, -1.169, 12.939], [-10.42, -8.416, 12.964], [-8.382, -4.809, 12.928], [-10.376, -1.192, 12.925], [-8.346, -2.425, 13.529], [-6.074, 1.094, 14.041], [-4.259, 4.786, 13.911], [-6.372, -5.913, 13.991], [-4.163, -2.389, 13.572], [-2.089, 1.212, 13.617], [-10.431, -6.024, 13.605], [-12.378, -2.359, 13.999], [-3.368, -1.122, 16.677], [-5.72, 0.957, 16.373], [-6.33, -2.45, 16.641], [-8.082, 2.818, 16.828], [-8.784, -0.605, 16.744], [-9.34, -3.881, 16.599], [-9.919, -7.115, 16.659], [-6.843, -5.789, 16.337], [-11.894, -2.055, 16.346], [-12.388, -5.255, 16.834], [-13.12, -8.556, 16.693], [-10.719, -10.464, 16.719], [-4.934, 4.39, 16.296], [-7.007, 4.126, 19.428], [-5.307, -1.198, 19.434], [-5.948, -4.53, 19.432], [-7.672, 0.757, 19.43], [-8.343, -2.586, 19.37], [-8.951, -5.87, 19.398], [-9.609, -9.194, 19.421], [-10.763, -0.63, 19.392], [-11.37, -3.912, 19.465], [-12.024, -7.268, 19.449], [-12.691, -10.598, 19.399], [-14.458, -5.341, 19.42], [-4.674, 2.147, 19.402], [-5.982, 5.445, 22.137], [-4.22, 0.173, 22.137], [-4.861, -3.157, 22.137], [-6.623, 2.115, 22.137], [-7.264, -1.215, 22.137], [-7.905, -4.544, 22.137], [-8.546, -7.874, 22.137], [-9.667, 0.728, 22.137], [-10.308, -2.602, 22.137], [-10.949, -5.932, 22.137], [-11.59, -9.262, 22.137], [-13.352, -3.99, 22.137], [-13.993, -7.319, 22.137], [-3.752, -1.737, 24.836], [-6.155, 0.205, 24.836], [-6.796, -3.125, 24.836], [-8.558, 2.147, 24.836], [-9.199, -1.182, 24.836], [-9.84, -4.512, 24.836], [-10.481, -7.842, 24.836], [-7.437, -6.455, 24.836], [-12.243, -2.57, 24.836], [-12.884, -5.9, 24.836], [-13.525, -9.229, 24.836], [-11.122, -11.172, 24.836], [-5.514, 3.535, 24.836]]}, "structure_relaxed_by_DFT": {"cell_angstrom": [[-4.165, 7.215, 0.0], [-10.413, -10.822, 0.0], [0.0, 0.0, 30.337]], "elements": ["F", "F", "F", "F", "F", "F", "F", "F", "Pb", "Pb", "Pb", "Pb", "Pb", "Pb", "Pb", "Pb", "F", "F", "F", "F", "F", "F", "F", "F", "F", "F", "F", "F", "F", "F", "F", "F", "Pb", "Pb", "Pb", "Pb", "Pb", "Pb", "Pb", "Pb", "F", "F", "F", "F", "F", "F", "F", "F", "F", "F", "F", "F", "F", "F", "F", "F", "Pb", "Pb", "Pb", "Pb", "Pb", "Pb", "Pb", "Pb", "F", "F", "F", "F", "F", "F", "F", "F", "In", "In", "In", "In", "In", "In", "In", "In", "In", "In", "In", "In", "In", "In", "In", "In", "In", "In", "In", "In", "In", "In", "In", "In", "In", "In", "In", "In", "In", "In", "In", "In", "In", "In", "In", "In", "In", "In", "In", "In", "In", "In", "In", "In", "In", "In", "In", "In", "In", "In", "In", "In"], "positions_angstrom": [[-6.25, -1.204, 5.5], [-4.167, 2.404, 5.5], [-12.498, -4.811, 5.5], [-8.332, 2.404, 5.5], [-2.084, -1.204, 5.5], [-10.415, -8.418, 5.5], [-8.332, -4.811, 5.5], [-10.415, -1.204, 5.5], [-8.335, -2.408, 6.155], [-6.252, 1.2, 6.155], [-4.17, 4.807, 6.155], [-6.252, -6.015, 6.155], [-4.17, -2.408, 6.155], [-2.087, 1.2, 6.155], [-10.418, -6.015, 6.155], [-12.5, -2.408, 6.155], [-10.415, -3.608, 7.05], [-8.332, -0.001, 7.05], [-6.249, 3.606, 7.05], [-8.332, -7.216, 7.05], [-6.249, -3.608, 7.05], [-4.167, -0.001, 7.05], [-2.084, 3.606, 7.05], [-0.001, -0.001, 7.05], [-8.333, -2.406, 8.611], [-6.25, 1.201, 8.611], [-4.167, 4.808, 8.611], [-6.25, -6.014, 8.611], [-4.167, -2.406, 8.611], [-2.085, 1.201, 8.611], [-10.416, -6.014, 8.611], [-12.498, -2.406, 8.611], [-10.413, -3.607, 9.525], [-8.331, 0.0, 9.525], [-6.248, 3.607, 9.525], [-8.331, -7.215, 9.525], [-6.248, -3.607, 9.525], [-4.165, 0.0, 9.525], [-2.083, 3.607, 9.525], [0.0, 0.0, 9.525], [-6.256, -1.222, 10.424], [-4.157, 2.396, 10.395], [-12.498, -4.821, 10.4], [-8.326, 2.419, 10.392], [-2.085, -1.2, 10.42], [-10.419, -8.411, 10.443], [-8.356, -4.81, 10.409], [-10.395, -1.2, 10.411], [-10.51, -3.56, 12.046], [-8.342, 0.067, 12.043], [-6.241, 3.54, 12.037], [-8.293, -7.256, 12.024], [-6.203, -3.683, 12.04], [-4.179, 0.026, 12.022], [-2.134, 3.623, 12.053], [0.044, -0.011, 12.039], [-6.248, -1.248, 12.921], [-4.133, 2.387, 12.9], [-12.497, -4.814, 12.964], [-8.314, 2.436, 12.951], [-2.102, -1.174, 12.919], [-10.398, -8.42, 12.938], [-8.375, -4.806, 12.904], [-10.38, -1.192, 12.907], [-8.342, -2.423, 13.326], [-6.154, 1.127, 13.793], [-4.23, 4.784, 13.74], [-6.296, -5.948, 13.777], [-4.161, -2.4, 13.41], [-2.075, 1.205, 13.462], [-10.433, -6.022, 13.389], [-12.437, -2.386, 13.765], [-3.32, -1.08, 16.424], [-5.734, 0.912, 16.18], [-6.282, -2.459, 16.422], [-7.997, 2.884, 16.508], [-8.727, -0.609, 16.488], [-9.27, -3.91, 16.375], [-9.878, -7.175, 16.459], [-6.776, -5.8, 16.156], [-11.805, -2.064, 16.207], [-12.322, -5.296, 16.502], [-13.051, -8.591, 16.436], [-10.647, -10.513, 16.5], [-4.905, 4.332, 16.104], [-7.138, 4.252, 19.126], [-5.433, -1.037, 19.114], [-6.033, -4.387, 19.097], [-7.808, 0.888, 19.127], [-8.482, -2.473, 19.098], [-9.049, -5.728, 19.099], [-9.729, -9.074, 19.149], [-10.887, -0.508, 19.1], [-11.512, -3.811, 19.129], [-12.135, -7.16, 19.134], [-12.823, -10.506, 19.118], [-14.558, -5.235, 19.107], [-4.782, 2.293, 19.075], [-5.957, 5.394, 21.782], [-4.194, 0.122, 21.782], [-4.835, -3.208, 21.782], [-6.598, 2.064, 21.782], [-7.238, -1.266, 21.782], [-7.879, -4.596, 21.782], [-8.52, -7.926, 21.782], [-9.642, 0.677, 21.782], [-10.282, -2.653, 21.782], [-10.923, -5.983, 21.782], [-11.564, -9.313, 21.782], [-13.326, -4.041, 21.782], [-13.967, -7.37, 21.782], [-3.726, -1.788, 24.482], [-6.13, 0.154, 24.482], [-6.77, -3.176, 24.482], [-8.533, 2.096, 24.482], [-9.173, -1.234, 24.482], [-9.814, -4.563, 24.482], [-10.455, -7.893, 24.482], [-7.411, -6.506, 24.482], [-12.217, -2.621, 24.482], [-12.858, -5.951, 24.482], [-13.499, -9.281, 24.482], [-11.096, -11.223, 24.482], [-5.489, 3.484, 24.482]]}, "notes_on_the_results": {"warnings": ["The ceramic's top, from which the height is taken, is at its highest F, and 0.24 Å above the bare face's. Of the atoms in its outer 1 Å, 4 of 8 F have risen by 0.19 to 0.24 Å and 3 of 8 F have sunk by 0.14 to 0.22 Å. The rest have kept their heights within 0.1 Å."]}, "run_times": ["search of a film's placings with PET-MAD (124 atoms): 89 s on 16 vCPUs (AMD EPYC).", "r²SCAN+rVV10 relaxation of a slab, 5 runs (52 to 124 atoms): 31 to 289 s each on 16 vCPUs (AMD EPYC, Intel Xeon).", "r²SCAN+rVV10 levels of a slab (124 atoms): 81 s on 16 vCPUs (AMD EPYC)."]}